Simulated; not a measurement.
{"formula": "Cs3YSb2Te6", "space_group": "C2/m", "property": "orbital make-up of the electronic states", "method": {"name": "r²SCAN+rVV10, with Löwdin's projections of the states", "program": "our DFT code", "known_error": "In our tests on 61 crystals, our DFT code and VASP agreed within 0.05 eV on a centre and 1 point on a share nine times in ten, but another choice of orbitals often changes a share by 10 to 60% of itself, and typically moves a centre by 0.1 eV, or by 0.3 for an early metal's d and 0.7 for a metal's p."}, "notes": ["Our DFT code projects the states on free atoms' orbitals, made orthogonal by Löwdin's method, and our own script averages over energy, so counts and shares are approximate.", "A shell's centre is the mean energy of the middle 80% of its filled states, over all its element's atoms, and its marks are the means around their 10% and 90% points. Its count includes its share of the bonds, so a formally empty shell has one too.", "Energies are from the valence-band top, and states are counted down to −17 eV. A shell may have gaps between its marks, so its centre is a mean and needn't be a level. Weight in a distant band can pull a mark far out, and the centre too.", "The shares of the highest filled and the lowest empty state are means over any states that are degenerate with them. Those within 0.3 eV can differ, since a flatter band nearby can outweigh that state.", "The rest of the states lies in shells that aren't named, such as most elements' outer s, or in no orbital, as between the atoms. Most metals' empty p shells aren't projected on, so their neighbours' counts and shares take in part of that weight.", "The empty d shell of Cs isn't projected on, so the other atoms' shares take in part of that weight.", "The d shell of Y is wide enough to take in part of the neighbours' states, so its weight in the filled states can be too high.", "These states are calculated without spin–orbit coupling, which would split Cs 5p, Sb 5p and Te 5p.", "The remaining notes are on the crystal's structure and ground state.", "The gap in r²SCAN+rVV10 is typically 20 to 30% too narrow, by our tests.", "With spin–orbit coupling a gap in r²SCAN+rVV10 is usually too narrow, so it needn't be nearer the real one than the gap without."], "values": {"filled_shells": {"Cs 5p": {"electrons_per_atom": 6.0, "centre_eV": -8.92, "lower_mark_eV": -9.3, "upper_mark_eV": -8.7}, "Y 4d": {"electrons_per_atom": 1.8, "centre_eV": null, "lower_mark_eV": null, "upper_mark_eV": -0.6}, "Sb 5s": {"electrons_per_atom": 2.0, "centre_eV": -8.26, "lower_mark_eV": -11.6, "upper_mark_eV": -1.1}, "Sb 5p": {"electrons_per_atom": 2.6, "centre_eV": null, "lower_mark_eV": null, "upper_mark_eV": -2.1}, "Te 5s": {"electrons_per_atom": 1.8, "centre_eV": -10.32, "lower_mark_eV": -11.4, "upper_mark_eV": -7.8}, "Te 5p": {"electrons_per_atom": 4.7, "centre_eV": -1.68, "lower_mark_eV": -3.8, "upper_mark_eV": -0.5}}, "shares_within_0.3_eV_of_the_valence_band_top_percent": {"Te 5p": 78, "Sb 5s": 14, "Y 4d": 3, "Sb 5p": 1, "the rest": 4}, "shares_within_0.3_eV_of_the_conduction_band_bottom_percent": {"Sb 5p": 49, "Te 5p": 22, "Y 4d": 10, "Te 5s": 7, "the rest": 12}, "shares_of_the_highest_filled_state_percent": {"Te 5p": 81, "Sb 5s": 15, "the rest": 3}, "shares_of_the_lowest_empty_state_percent": {"Sb 5p": 53, "Te 5p": 21, "Te 5s": 12, "the rest": 14}}, "structure": {"cell": {"a": 7.817, "b": 13.54, "c": 9.217, "beta": 106.42}, "sites": [["Cs", "2a", 0, 0, 0], ["Cs", "4g", 0, 0.3338, 0], ["Y", "2d", 0, 0.5, 0.5], ["Sb", "4h", 0, 0.1667, 0.5], ["Te", "4i", 0.2287, 0, 0.6894], ["Te", "8j", 0.2305, 0.3328, 0.6898]], "relaxed_in": "r²SCAN+rVV10", "starting_structure": "a calculated one from the Alexandria database"}, "ground_state": {"method": "r²SCAN+rVV10", "program": "our DFT code", "energy_above_hull_meV_per_atom": 17, "magnetic_order": "none"}, "notes_on_the_results": {"notes": ["Part of Y 4d lies far down, among the s bands, which pull its lower mark down to −9.1 eV, and can pull its centre too, which comes out at −2.28 eV, so neither is given as a value.", "Part of Sb 5p lies far down, among the s bands, which pull its lower mark down to −8.5 eV, and can pull its centre too, which comes out at −3.44 eV, so neither is given as a value.", "The highest energy at which Cs 5p holds most of the states is −8.59 eV, with no empty range between that and the next filled states."]}, "run_times": {"this_property": ["Our DFT code, r²SCAN+rVV10 single point with density of states (12 atoms, 48 k-points, 567-point k-mesh for the density of states): 62 s on 16 vCPUs (Intel Xeon)."]}}